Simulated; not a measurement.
{"series": "H beside B on the Si site of Si in a stack of SiO₂ on Si(001) (model 2), by its depth at interface 1, Si(001) under SiO₂", "what_changes": "its depth, and with it the local bonds and strain, which differ from site to site", "about": "These values are gathered from the members' own records, and the series may have further members that aren't given here. A pair of members is compared in the methods that have both. The methods disagree on it if two put it in opposite orders, each by more than any stated margin, and it's otherwise too close to tell if one is within that margin. Signs are counted likewise. A percentage is null where the mean size is within the margin. Agreement between methods doesn't show that they're right.", "quantities": [{"quantity": "the binding energy against the free atoms or radicals, in eV, with the Fermi level at mid-gap in Si"}, {"quantity": "the energy that passivation takes up, in eV, with atoms exchanged with their elements and the Fermi level at mid-gap in Si"}, {"quantity": "the level 0/−1 with the passivant, in eV over the valence edge of Si", "methods_and_checks": ["Plane-wave PAW DFT, with waves that fade out about a cutoff of 510 eV and end at 561, the one k-point (¼, ¼, ¼) and 0.01 eV of Gaussian smearing. The meta-GGA r²SCAN and the screened hybrid HSE06 each relaxed all the atoms, at a fixed lattice. The learned potential PET-MAD proposed the forms. Each defect is in its lowest held charge, and a group such as OH is whole unless a note says otherwise. A layer's band edges are calculated apart, in the same functional on a k-mesh, and lined up by the potential at its inner atoms. They are the bulk material's, and lack a thin layer's confinement, though a monolayer's are those of the lone sheet. A crystal's have r²SCAN's shift from spin–orbit coupling, which nothing else has, and a glass's lie in the tails of its bands. Against 10 measured activation energies of H₂'s reaction with dangling bonds and of the H's loss, with zero-point terms, HSE06 was 0.35 eV off on average (16% of their size). That missed our marks, but beat predicting no change between like cases. The others' mean misses were: HISS 0.36 eV (17%), r²SCAN 0.39 eV (18%). At the Si and Ge of a channel, its barriers counted from H₂ in the gas were on average 0.33 eV too low (21%), and its energies to free an H atom 0.48 eV too high (18%). Some of the measured barriers count from H₂ dissolved in the oxide, which could move that first error by 0.1 eV (6%) either way. Those are all in Si, SiGe, SiC or SiO₂, and no other material's, passivant's or step's energy was checked. r²SCAN's anharmonic X–H stretches were on average 2.6% from 12 measured ones, some of them on free surfaces. That failed our check, as it did no better between like cases than predicting no change. Against 10 measured levels of dangling bonds at Si and SiC under SiO₂, HSE06 was 0.58 eV off on average (28% of the gap). That failed our check, as it did no better between like cases than predicting no change. On Si its +1/0 levels were on average 0.31 eV too low (28%), and its 0/−1 levels 0.13 eV too high (12%). On SiC those of a C adatom over a second-layer C, which may not be the measured centre, were 2.01 eV too high (62%). Against 46 measured levels of main-group defects in bulk crystals, placed in the middle of such stacks' channels, HSE06 gave a value for 43, and was 0.13 eV off on average (7% of the gap). That missed our marks, but beat predicting no change between like cases. Against 24 measured levels of transition metals placed likewise, HSE06 was 0.18 eV off on average (13% of the gap). That passed our check. Against 9 measured levels in insulators, which are less surely assigned, HSE06 gave a value for 7, and was 0.54 eV off on average (8% of the insulator's calculated gap), mostly too low. That missed our marks, but beat predicting no change between like cases. Against 36 measured valence offsets at insulators, HSE06 was 0.73 eV off on average (36% of their size), mostly too low. That missed our marks, but beat predicting no change between like cases. HSE06's isotropic hyperfine couplings were a median of 22% from 9 measured ones. That missed our marks, but beat predicting no change between like cases. For SiO₂ on Si(001) (model 2), the HSE06 barrier for holes from Si into amorphous SiO₂, as a mean over its interfaces, is 0.73 eV (16%) under the median of 4 laboratories' measurements. For SiO₂ on Si(001) (model 2), the HSE06 barrier for electrons from the valence edge of Si into amorphous SiO₂, as a mean over its interfaces, is 0.51 eV (12%) under the median of 2 laboratories' measurements. "], "members": [{"member": "at a depth of 2.8 Å (Si114, which was bonded to four Si)", "note": "Bare: In HSE06 these atoms have left their sites in the clean stack, by up to 2.3 Å: in charge −1, O238. The energies and levels of such a charge include that rearrangement.", "HSE06": 0.98, "HISS": 1.14, "TASK": 0.85, "r²SCAN": 0.7}, {"member": "at a depth of 8.0 Å (Si74, which was bonded to four Si)", "note": "In HSE06 these two charges are never the lowest together. In HSE06's charge −2 the passivant isn't bonded to B258, as it is in the rest. A level between the two sorts moves the passivant, which may have a barrier.", "HSE06": 1.35, "HISS": 1.68, "TASK": 1.2, "r²SCAN": 1.02}], "agreement": {"margin": 0.05, "HISS against HSE06": {"on_each_member's_sign": {"agree": 2, "disagree": 0}, "on_each_pair's_order": {"agree": 1, "disagree": 0}, "mean_difference": 0.245, "mean_absolute_difference_as_percent_of_the_mean_size": 21.0, "mean_absolute_difference_in_changes_between_members_as_percent_of_their_mean_size": 45.9}, "TASK against HSE06": {"on_each_member's_sign": {"agree": 2, "disagree": 0}, "on_each_pair's_order": {"agree": 1, "disagree": 0}, "mean_difference": -0.14, "mean_absolute_difference_as_percent_of_the_mean_size": 12.0, "mean_absolute_difference_in_changes_between_members_as_percent_of_their_mean_size": 5.4}, "r²SCAN against HSE06": {"on_each_member's_sign": {"agree": 2, "disagree": 0}, "on_each_pair's_order": {"agree": 1, "disagree": 0}, "mean_difference": -0.305, "mean_absolute_difference_as_percent_of_the_mean_size": 26.2, "mean_absolute_difference_in_changes_between_members_as_percent_of_their_mean_size": 13.5}}}, {"quantity": "the level −1/−2 with the passivant, in eV over the valence edge of Si", "methods_and_checks": ["Plane-wave PAW DFT, with waves that fade out about a cutoff of 510 eV and end at 561, the one k-point (¼, ¼, ¼) and 0.01 eV of Gaussian smearing. The meta-GGA r²SCAN and the screened hybrid HSE06 each relaxed all the atoms, at a fixed lattice. The learned potential PET-MAD proposed the forms. Each defect is in its lowest held charge, and a group such as OH is whole unless a note says otherwise. A layer's band edges are calculated apart, in the same functional on a k-mesh, and lined up by the potential at its inner atoms. They are the bulk material's, and lack a thin layer's confinement, though a monolayer's are those of the lone sheet. A crystal's have r²SCAN's shift from spin–orbit coupling, which nothing else has, and a glass's lie in the tails of its bands. Against 10 measured activation energies of H₂'s reaction with dangling bonds and of the H's loss, with zero-point terms, HSE06 was 0.35 eV off on average (16% of their size). That missed our marks, but beat predicting no change between like cases. The others' mean misses were: HISS 0.36 eV (17%), r²SCAN 0.39 eV (18%). At the Si and Ge of a channel, its barriers counted from H₂ in the gas were on average 0.33 eV too low (21%), and its energies to free an H atom 0.48 eV too high (18%). Some of the measured barriers count from H₂ dissolved in the oxide, which could move that first error by 0.1 eV (6%) either way. Those are all in Si, SiGe, SiC or SiO₂, and no other material's, passivant's or step's energy was checked. r²SCAN's anharmonic X–H stretches were on average 2.6% from 12 measured ones, some of them on free surfaces. That failed our check, as it did no better between like cases than predicting no change. Against 10 measured levels of dangling bonds at Si and SiC under SiO₂, HSE06 was 0.58 eV off on average (28% of the gap). That failed our check, as it did no better between like cases than predicting no change. On Si its +1/0 levels were on average 0.31 eV too low (28%), and its 0/−1 levels 0.13 eV too high (12%). On SiC those of a C adatom over a second-layer C, which may not be the measured centre, were 2.01 eV too high (62%). Against 46 measured levels of main-group defects in bulk crystals, placed in the middle of such stacks' channels, HSE06 gave a value for 43, and was 0.13 eV off on average (7% of the gap). That missed our marks, but beat predicting no change between like cases. Against 24 measured levels of transition metals placed likewise, HSE06 was 0.18 eV off on average (13% of the gap). That passed our check. Against 9 measured levels in insulators, which are less surely assigned, HSE06 gave a value for 7, and was 0.54 eV off on average (8% of the insulator's calculated gap), mostly too low. That missed our marks, but beat predicting no change between like cases. Against 36 measured valence offsets at insulators, HSE06 was 0.73 eV off on average (36% of their size), mostly too low. That missed our marks, but beat predicting no change between like cases. HSE06's isotropic hyperfine couplings were a median of 22% from 9 measured ones. That missed our marks, but beat predicting no change between like cases. For SiO₂ on Si(001) (model 2), the HSE06 barrier for holes from Si into amorphous SiO₂, as a mean over its interfaces, is 0.73 eV (16%) under the median of 4 laboratories' measurements. For SiO₂ on Si(001) (model 2), the HSE06 barrier for electrons from the valence edge of Si into amorphous SiO₂, as a mean over its interfaces, is 0.51 eV (12%) under the median of 2 laboratories' measurements. "], "members": [{"member": "at a depth of 2.8 Å (Si114, which was bonded to four Si)", "note": "Bare: In HSE06 these atoms have left their sites in the clean stack, by up to 2.3 Å: in charge −1, O238. The energies and levels of such a charge include that rearrangement.", "HSE06": 1.57, "TASK": 1.49, "r²SCAN": 1.3}, {"member": "at a depth of 8.0 Å (Si74, which was bonded to four Si)", "note": "In HSE06 these two charges are never the lowest together. In HSE06's charge −2 the passivant isn't bonded to B258, as it is in the rest. A level between the two sorts moves the passivant, which may have a barrier.", "HSE06": 1.35, "HISS": 1.72, "TASK": 1.35, "r²SCAN": 1.22}]}]}